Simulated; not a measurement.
{"formula": "La4IrPTe2", "space_group": "P2/m", "property": "electric field gradients and quadrupole couplings", "method": {"name": "r²SCAN+rVV10", "program": "dft", "known_error": "These runs use's own PAW data, which differ from the ground state's."}, "notes": ["The gradients are for atoms at rest. Vzz is the tensor's principal value of largest size. A coupling is the size of eQVzz/h, for the isotope's tabulated quadrupole moment Q (Stone, IAEA, INDC(NDS)-0833, 2021). A site's number counts its element's sites in the structure's order.", "Spin–orbit coupling is left out, which can move the gradients at and beside Ir and Te. In our tests it moved some heavy elements' by next to nothing, and Bi's in Bi₂Se₃ by over half."], "caution": "Some of these results are doubtful; see the notes after them.", "values": {"sites": {"La1": {"Vzz_1e21_V_per_m2": 7.53, "asymmetry": 0.05, "isotope": "139La", "quadrupole_coupling_size_MHz": 37.5, "highest_NQR_line_MHz": 8.04}, "La2": {"Vzz_1e21_V_per_m2": 3.41, "asymmetry": 0.2, "isotope": "139La", "quadrupole_coupling_size_MHz": 17.0, "highest_NQR_line_MHz": 3.62}, "Ir": {"Vzz_1e21_V_per_m2": 36.9, "asymmetry": 0.15, "Vzz_axis": "towards a neighbouring La", "isotope": "191Ir", "quadrupole_coupling_size_MHz": 728, "highest_NQR_line_MHz": 365}, "P": {"Vzz_1e21_V_per_m2": -1.88, "asymmetry": 0.33}, "Te1": {"Vzz_1e21_V_per_m2": -4.48, "asymmetry": 0.77}, "Te2": {"Vzz_1e21_V_per_m2": 4.03, "asymmetry": 0.86}}}, "structure": {"cell": {"a": 7.527, "b": 4.342, "c": 7.842, "beta": 107.46}, "sites": [["La", "2m", 0.2471, 0, 0.7917], ["La", "2n", 0.2385, 0.5, 0.2162], ["Ir", "1a", 0, 0, 0], ["P", "1e", 0.5, 0.5, 0], ["Te", "1f", 0, 0.5, 0.5], ["Te", "1g", 0.5, 0, 0.5]], "relaxed_in": "r²SCAN+rVV10", "starting_structure": "a calculated one from the Alexandria database"}, "ground_state": {"method": "r²SCAN+rVV10", "program": "dft", "energy_above_hull_meV_per_atom": 35, "magnetic_order": "none"}, "notes_on_the_results": {"notes": ["By Löwdin's projections in the DFT code, Ir's d orbitals hold 8.15 electrons, and dxy + dx²−y² − (dxz + dyz)/2 − dz² is +0.10, with z along the axis of Vzz. These counts move charge from anions to cations, so they compare only between sites with like neighbours, and to about 0.03 electron. A positive imbalance makes Vzz more positive, but uneven p orbitals, which aren't counted, often outweigh it.", "The gradient at Ir is less sure than the known error says.", "At La1, La2, P, Te1 and Te2, a coarser mesh of k-points may change the gradient by up to a quarter, or by 0.04 × 10²¹ V/m² where it is small.", "Where the asymmetry is near 1, Vzz's sign and axis say little."]}, "run_times": {"this_property": ["r²SCAN+rVV10 single point with electric field gradients (8 atoms, 1,620 k-points): 95 s on 16 vCPUs (Intel Xeon).", "r²SCAN+rVV10 single point with electric field gradients on a coarser k-mesh as a check (8 atoms, 784 k-points): 2.8 min on 4 vCPUs (Intel Xeon).", "r²SCAN+rVV10 single point (8 atoms, 384 k-points): 24 s on 16 vCPUs (AMD EPYC).", "Together these used 43 vCPU-minutes."]}}